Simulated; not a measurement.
{"material": "amorphous SiO₂/largely crystalline HfO₂ with an oxide layer of 50% In and 50% Li, at 3.6×10¹⁴ cations/cm²", "family": "thinner and thicker dipole layers between amorphous silica and largely crystalline hafnia", "design": {"dopant": "Li", "codopant": "In", "share": 50, "cations": 4}, "added_cations_1e14_per_cm2": {"In": 1.81, "Li": 1.81}, "method": "Learned potentials made this structure. NEP89 quenched the two films, and PET-MAD relaxed them, and then, with every mass set to 25 u, melted the middle of the stack at 5000 K, held it at 3200 K for 4.5 ps, cooled it to 1400 K in 9 ps and then to 100 K, and relaxed it. r²SCAN at 500 eV (PAW, Γ point, dipole correction) then relaxed it for up to 12 steps, towards 0.12 eV/Å. Atoms tagged 0 stayed where the potentials put them, and those tagged 2 moved as one body. The undoped stacks' and crystalline oxides' values were calculated beforehand in the DFT code, with the same PAW files. A threshold shift is the vacuum step of a blank, which is the same stack with a layer of HfO₂, less this stack's. The blank's layer has as many cations as this one. What HSE06 adds to the blank is taken from a blank with eight. No cell was tested for whether bonds still join the silica to the hafnia.", "check_against_measurements": "At this dose the method failed its check. With La, Al and Y, mean shifts from the blank were 0.165 V off, where predicting no shift gives 0.166, though the three came out in the measured order. From the stack with no layer, which wasn't the check's zero, they were 0.05 V off. The measured values were interpolated or scaled from other doses, and the other elements and quantities are unchecked at this one. No measured shift was compared for In. No measured shift was compared for Li.", "limits": "There is no silicon channel, gate metal or fixed charge, and the layer was put at the interface by hand. The potentials have no explicit long-range electrostatics. PET-MAD's energies favour large dipoles more than r²SCAN's do, so it probably exaggerates differences between layers. The slab's free faces can set its gap. The melt's height is fixed by an assumed volume for each oxide, which the added thickness mostly repeats.", "note": "This is one small glass. Its step scatters from glass to glass by 0.6 to 1.2 V, depending on the layer, so only the mean of many is a prediction. A state's shares are as the DFT code divides it among the atoms, and another division would give other shares.", "zero_of_the_shifts": "The blank only adds HfO₂ to HfO₂, which should shift nothing, yet its vacuum step lies 0.21 ± 0.05 V from that of the stack with no layer, for an unknown cause. So the zero of these shifts is unsure by about that much, and those from the blank were mostly more negative than the measured ones.", "threshold_shift_of_all_cells_V": {"mean": -0.477, "standard_error": 0.083, "cells": 128, "mean_from_the_stack_with_no_layer": -0.264}, "r2SCAN": {"vacuum_step_hafnia_less_silica_eV": -0.521, "slab_gap_eV": 3.549, "highest_filled_state_shares": {"O": 0.96, "Si": 0.0, "Hf": 0.04, "Li": 0.0, "In": 0.0}, "lowest_empty_state_shares": {"O": 0.54, "Si": 0.04, "Hf": 0.1, "Li": 0.01, "In": 0.31}, "threshold_shift_V": -0.749, "largest_force_left_eV_per_angstrom": 0.113, "dopants": {"In": {"effective_coordination_number": 4.55, "oxygen_bond_angstrom": 2.118, "share_of_its_oxygens_on_Si": 0.2, "share_of_its_oxygens_on_Hf": 0.8}, "Li": {"effective_coordination_number": 3.17, "oxygen_bond_angstrom": 1.983, "share_of_its_oxygens_on_Si": 0.25, "share_of_its_oxygens_on_Hf": 0.75}}, "Si_O_Si_bridges": 44, "oxygens_on_one_Si": 8, "O_O_bonds": 0}, "structure_from_the_learned_potentials": {"cell_angstrom": [10.5, 10.5, 27.0], "elements": "O O Si Si O O O O O Si O O O Si Si Si O O Si O Si O O Si O Si O Si O O O O O O O Si Si O Si O Si Si Si O O O Si Si O Si O O O O Si O O Si O O O O O O Si O O O O O Si O Hf O O O O Hf Hf Hf O O O O O Hf O Hf O Hf O O O O Hf Hf O O Hf O O O Hf Hf Hf O O O O Hf O O Hf O O Hf Hf O O O O O O O O Hf O Hf O O O O Hf O O O Hf Hf O Hf O O Hf O O O O Li O Li In In", "tags": "01011100010100111110101100111011011000000010000101000001101110110101001122121222111121212111222212121112122211222112112212211112111212212221121211111111", "positions_angstrom": [[4.548, 9.423, 6.051], [9.858, 3.61, 9.047], [1.286, 8.733, 8.66], [0.64, 2.696, 9.442], [3.216, 4.345, 14.682], [3.622, 0.593, 10.251], [8.358, 1.677, 8.221], [8.595, 7.397, 7.514], [8.01, 4.345, 7.326], [4.325, 6.822, 9.963], [7.079, 8.586, 5.561], [0.385, 1.966, 10.82], [4.397, 6.359, 8.438], [4.321, 5.8, 6.941], [6.641, 8.878, 13.45], [3.105, 9.621, 10.715], [8.913, 8.876, 9.76], [7.634, 6.091, 12.47], [9.105, 6.44, 11.772], [0.946, 1.65, 8.203], [9.343, 7.458, 8.994], [2.76, 8.645, 7.972], [5.962, 1.376, 9.47], [3.962, 3.976, 13.322], [8.089, 6.135, 5.335], [7.242, 4.876, 5.982], [7.339, 9.079, 12.013], [4.393, 1.816, 9.525], [5.606, 10.298, 16.217], [6.336, 0.711, 5.079], [4.054, 8.387, 10.188], [3.171, 5.841, 10.569], [6.229, 2.314, 7.118], [5.566, 7.588, 13.23], [2.731, 4.059, 12.23], [0.662, 1.818, 6.592], [0.393, 9.435, 5.985], [3.767, 2.085, 8.053], [6.037, 2.273, 5.521], [2.039, 2.406, 6.016], [8.977, 3.139, 7.79], [6.831, 1.205, 8.119], [10.193, 1.508, 12.213], [0.237, 0.528, 5.686], [6.647, 10.227, 7.498], [4.456, 2.57, 5.38], [3.451, 2.866, 6.635], [8.839, 9.232, 11.368], [1.895, 8.942, 5.543], [3.012, 4.215, 10.636], [9.952, 2.892, 6.507], [6.951, 3.549, 5.009], [3.434, 4.455, 6.918], [9.718, 8.455, 5.392], [8.378, 7.651, 5.927], [4.286, 3.253, 10.307], [1.837, 3.763, 9.654], [3.227, 8.516, 6.398], [9.317, 0.197, 11.748], [10.173, 5.52, 12.562], [5.54, 10.058, 13.664], [3.613, 6.975, 6.071], [5.153, 5.032, 12.932], [5.696, 6.474, 10.768], [6.135, 9.835, 6.0], [8.955, 6.327, 10.135], [0.512, 7.299, 8.836], [9.61, 7.972, 12.079], [0.296, 9.447, 7.598], [5.799, 5.492, 6.375], [6.016, 6.238, 12.329], [1.597, 9.424, 10.083], [1.449, 0.051, 20.461], [5.284, 8.805, 19.982], [1.24, 7.163, 18.363], [0.081, 0.055, 21.934], [1.353, 3.446, 18.262], [9.286, 1.8, 21.561], [1.448, 7.051, 20.46], [9.286, 8.799, 21.564], [9.326, 2.649, 12.954], [3.902, 8.198, 16.187], [9.337, 0.202, 14.871], [9.076, 6.769, 18.212], [5.329, 7.054, 21.94], [4.799, 1.19, 14.82], [8.141, 0.05, 21.99], [2.249, 3.564, 16.22], [2.561, 1.801, 20.178], [0.136, 5.397, 17.735], [3.072, 0.04, 14.793], [6.657, 1.964, 15.671], [0.082, 7.054, 21.935], [8.141, 3.551, 21.988], [4.033, 8.8, 21.565], [6.698, 7.051, 20.466], [3.082, 9.444, 12.29], [0.034, 5.307, 19.977], [5.081, 8.94, 17.671], [7.809, 1.801, 20.178], [3.866, 0.022, 18.228], [1.201, 1.629, 16.266], [7.707, 3.365, 16.829], [1.449, 3.551, 20.461], [8.11, 7.104, 16.515], [8.14, 7.05, 21.991], [5.329, 0.053, 21.939], [7.81, 5.302, 20.177], [4.607, 2.509, 13.386], [5.19, 1.483, 17.926], [7.812, 8.8, 20.178], [5.33, 3.553, 21.94], [4.033, 5.3, 21.566], [8.71, 1.536, 17.109], [1.116, 9.158, 16.219], [4.034, 1.8, 21.567], [7.773, 0.054, 16.067], [2.188, 5.377, 16.962], [0.034, 8.805, 19.978], [5.283, 5.306, 19.983], [8.677, 9.075, 17.073], [0.081, 3.552, 21.933], [2.888, 3.552, 21.988], [2.389, 7.329, 13.974], [7.466, 8.603, 14.814], [0.795, 0.229, 14.916], [3.966, 2.254, 16.42], [6.698, 0.05, 20.467], [6.589, 0.062, 18.346], [10.292, 6.807, 16.143], [9.296, 3.795, 17.983], [2.889, 0.051, 21.989], [3.714, 8.77, 14.03], [0.034, 1.806, 19.976], [2.562, 8.801, 20.174], [0.741, 0.056, 18.365], [9.285, 5.301, 21.563], [6.697, 3.551, 20.466], [5.282, 1.806, 19.982], [10.481, 1.957, 17.935], [6.455, 7.439, 17.592], [2.888, 7.051, 21.988], [10.457, 8.643, 17.883], [2.561, 5.301, 20.176], [0.924, 1.0, 13.13], [0.318, 4.066, 15.711], [6.359, 3.294, 18.214], [2.335, 0.015, 17.218], [8.017, 5.051, 15.652], [1.567, 6.107, 12.781], [2.003, 7.175, 16.008], [9.542, 4.317, 14.13]]}, "structure_after_r2SCAN": {"cell_angstrom": [10.5, 10.5, 27.0], "elements": "O O Si Si O O O O O Si O O O Si Si Si O O Si O Si O O Si O Si O Si O O O O O O O Si Si O Si O Si Si Si O O O Si Si O Si O O O O Si O O Si O O O O O O Si O O O O O Si O Hf O O O O Hf Hf Hf O O O O O Hf O Hf O Hf O O O O Hf Hf O O Hf O O O Hf Hf Hf O O O O Hf O O Hf O O Hf Hf O O O O O O O O Hf O Hf O O O O Hf O O O Hf Hf O Hf O O Hf O O O O Li O Li In In", "tags": "01011100010100111110101100111011011000000010000101000001101110110101001122121222111121212111222212121112122211222112112212211112111212212221121211111111", "positions_angstrom": [[4.548, 9.423, 6.051], [9.852, 3.588, 9.057], [1.286, 8.733, 8.66], [0.613, 2.65, 9.466], [3.386, 4.084, 14.697], [3.635, 0.522, 10.249], [8.358, 1.677, 8.221], [8.595, 7.397, 7.514], [8.01, 4.345, 7.326], [4.33, 6.748, 9.977], [7.079, 8.586, 5.561], [0.347, 1.855, 10.8], [4.397, 6.359, 8.438], [4.321, 5.8, 6.941], [6.668, 8.602, 13.367], [3.12, 9.546, 10.732], [8.927, 8.794, 9.747], [7.689, 5.876, 12.385], [9.156, 6.264, 11.699], [0.946, 1.65, 8.203], [9.354, 7.399, 8.978], [2.76, 8.645, 7.972], [5.958, 1.349, 9.463], [4.039, 3.73, 13.291], [8.089, 6.135, 5.335], [7.242, 4.876, 5.982], [7.361, 8.854, 11.942], [4.385, 1.76, 9.523], [5.637, 9.922, 16.109], [6.336, 0.711, 5.079], [4.077, 8.313, 10.193], [3.167, 5.766, 10.58], [6.229, 2.314, 7.118], [5.597, 7.311, 13.163], [2.767, 3.949, 12.249], [0.662, 1.818, 6.592], [0.393, 9.435, 5.985], [3.767, 2.085, 8.053], [6.037, 2.273, 5.521], [2.039, 2.406, 6.016], [8.977, 3.139, 7.79], [6.831, 1.205, 8.119], [10.208, 1.344, 12.202], [0.237, 0.528, 5.686], [6.647, 10.227, 7.498], [4.456, 2.57, 5.38], [3.451, 2.866, 6.635], [8.87, 9.071, 11.358], [1.895, 8.942, 5.543], [3.019, 4.136, 10.654], [9.952, 2.892, 6.507], [6.951, 3.549, 5.009], [3.434, 4.455, 6.918], [9.718, 8.455, 5.392], [8.378, 7.651, 5.927], [4.295, 3.195, 10.304], [1.816, 3.701, 9.708], [3.227, 8.516, 6.398], [9.327, 0.035, 11.743], [10.233, 5.322, 12.444], [5.575, 9.776, 13.57], [3.613, 6.975, 6.071], [5.26, 4.741, 12.852], [5.704, 6.306, 10.724], [6.135, 9.835, 6.0], [8.972, 6.221, 10.063], [0.512, 7.299, 8.836], [9.647, 7.797, 12.039], [0.296, 9.447, 7.598], [5.799, 5.492, 6.375], [6.071, 5.982, 12.257], [1.609, 9.388, 10.091], [1.536, -0.393, 20.336], [5.37, 8.361, 19.857], [1.308, 6.757, 18.239], [0.167, -0.389, 21.809], [1.435, 3.021, 18.14], [9.373, 1.357, 21.437], [1.535, 6.607, 20.335], [9.373, 8.355, 21.439], [9.323, 2.456, 12.952], [3.943, 7.818, 16.071], [9.398, -0.178, 14.784], [9.156, 6.353, 18.093], [5.416, 6.61, 21.815], [4.854, 0.887, 14.717], [8.227, -0.393, 21.865], [2.326, 3.186, 16.134], [2.647, 1.357, 20.053], [0.212, 4.975, 17.622], [3.133, -0.272, 14.76], [6.716, 1.567, 15.565], [0.168, 6.61, 21.81], [8.227, 3.108, 21.864], [4.12, 8.356, 21.44], [6.784, 6.607, 20.342], [3.086, 9.291, 12.293], [0.12, 4.863, 19.852], [5.137, 8.535, 17.567], [7.895, 1.357, 20.053], [3.942, -0.393, 18.133], [1.253, 1.239, 16.143], [7.795, 2.951, 16.707], [1.535, 3.107, 20.336], [8.187, 6.713, 16.426], [8.227, 6.606, 21.866], [5.416, -0.391, 21.814], [7.896, 4.858, 20.052], [4.602, 2.227, 13.291], [5.265, 1.062, 17.81], [7.898, 8.356, 20.053], [5.416, 3.109, 21.816], [4.119, 4.857, 21.442], [8.778, 1.123, 17.012], [1.181, 8.742, 16.053], [4.12, 1.356, 21.442], [7.825, -0.352, 16.0], [2.258, 4.991, 16.892], [0.121, 8.362, 19.853], [5.369, 4.862, 19.858], [8.779, 8.663, 16.948], [0.167, 3.108, 21.808], [2.975, 3.108, 21.864], [2.465, 7.019, 13.819], [7.503, 8.283, 14.705], [0.853, -0.14, 14.786], [4.031, 1.877, 16.346], [6.785, -0.394, 20.342], [6.675, -0.377, 18.201], [10.353, 6.367, 15.992], [9.39, 3.368, 17.84], [2.975, -0.393, 21.864], [3.764, 8.47, 13.981], [0.12, 1.362, 19.851], [2.649, 8.358, 20.049], [0.86, -0.373, 18.23], [9.372, 4.857, 21.438], [6.784, 3.108, 20.342], [5.369, 1.362, 19.858], [10.561, 1.526, 17.819], [6.522, 7.044, 17.466], [2.974, 6.607, 21.863], [10.562, 8.244, 17.759], [2.648, 4.858, 20.051], [0.961, 0.82, 13.074], [0.428, 3.694, 15.592], [6.467, 2.856, 18.098], [2.444, -0.393, 17.03], [8.086, 4.676, 15.555], [1.643, 5.864, 12.604], [2.063, 6.742, 15.846], [9.644, 4.139, 14.073]]}, "run_times": ["melt and quench of 2 cells with the learned potential PET-MAD, 64 runs (152 atoms): 3,425 to 6,943 s each on 4 vCPUs (AMD EPYC, Intel Xeon).", "r²SCAN relaxation, 128 runs (152 atoms): 103 to 882 s each on 16 vCPUs (AMD EPYC, Intel Xeon).", "HSE06 single point, 4 runs (152 atoms): 341 to 690 s each on 16 vCPUs (AMD EPYC, Intel Xeon)."]}